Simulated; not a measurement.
{"formula": "CdFeSnO4", "space_group": "Imma", "property": "Bader charges", "method": {"name": "r²SCAN+U (U = 2.5 eV on Fe), with Bader's analysis of the density", "program": "our DFT code", "known_error": "In our tests on over 100 crystals, our DFT code's and VASP's mean charges of an element differed by 0.01 e in the median, and by about 0.3 e at most, in perchlorates, where our DFT code's match a calculation with all the electrons."}, "notes": ["A Bader charge is not an oxidation state: in a salt it's usually smaller, and in an alloy it also counts how the atoms share the space.", "Our own script averages the atoms' charges, and gives any maximum of the density on a bond between two like atoms of a non-metal or metalloid to those atoms.", "Electrons between the atoms, as in an electride, count as an atom's unless the density has a maximum there.", "The values leave out spin–orbit coupling.", "The remaining notes are on the crystal's structure and ground state.", "r²SCAN+U can choose the wrong magnetic order, or give one to a crystal that really has none."], "caution": "The crystal's structure or ground state is in some doubt; see the notes after the results.", "values": {"mean_charges_e": {"Cd": 1.28, "Fe": 1.46, "Sn": 2.51, "O": -1.32}, "mean_basin_volumes_Å3": {"Cd": 17.4, "Fe": 10.0, "Sn": 10.1, "O": 13.5}}, "structure": {"cell": {"a": 6.302, "b": 6.362, "c": 9.108}, "sites": [["Cd", "4e", 0, 0.25, 0.6403], ["Fe", "4c", 0.25, 0.25, 0.25], ["Sn", "4a", 0, 0, 0], ["O", "8h", 0, 0.0302, 0.2235], ["O", "8i", 0.2186, 0.25, 0.0034]], "relaxed_in": "r²SCAN+U (U = 2.5 eV on Fe)", "starting_structure": "a calculated one from the Alexandria database"}, "ground_state": {"method": "r²SCAN+U", "program": "our DFT code", "energy_above_hull_meV_per_atom": 1, "magnetic_order": "antiferromagnetic", "kind_of_order_is_decided_in_this_method": false}, "notes_on_the_results": {"notes": ["The remaining notes are on the crystal's structure and ground state.", "The magnetic order is undecided, since the lowest states are too close to rank with confidence.", "The crystal comes out as a metal with its U, which suits insulators: a U favours moments, and an order of charges or orbitals that would open a gap can be missed."]}, "run_times": {"this_property": ["Our DFT code, r²SCAN+U single point with Bader charges (28 atoms, 240 k-points, spin-polarised): 2.2 min on 16 vCPUs (Intel Xeon)."]}}